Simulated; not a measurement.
{"formula": "GdCoGe", "space_group": "Pnma", "property": "electric field gradients and quadrupole couplings", "method": {"name": "r²SCAN", "program": "dft", "known_error": "In our tests on 74 crystals, none a known magnet or with a U, 83 quadrupole couplings lay typically 10% from the measured ones, but small ones can be far off, and in four salts with nearly degenerate d orbitals Fe's Mössbauer splittings were mostly 1.6 to 3 times too large."}, "notes": ["The gradients are for atoms at rest. Vzz is the tensor's principal value of largest size. A coupling is the size of eQVzz/h, for the isotope's tabulated quadrupole moment Q (Stone, IAEA, INDC(NDS)-0833, 2021).", "Spin–orbit coupling is left out, which can move the gradients at and beside Gd. In our tests it moved some heavy elements' by next to nothing, and Bi's in Bi₂Se₃ by over half.", "The gradient at Gd is less sure than the known error says: in our tests on three metals, Gd's was 0.4 to 1.6 times the measured one.", "The gradients are those of the magnetic state, whose order, uneven filling of the orbitals or slight distortion can give a site a gradient or an asymmetry that the structure's symmetry forbids. Where it makes a site's atoms differ, the largest is given. An NQR line leaves out the hyperfine field of that order, which would split it.", "The remaining notes are on the crystal's structure and ground state.", "r²SCAN puts the magnetic metals Cr, Fe and Co too low in energy beside many of their compounds, so one that has been made can seem unstable, most of all where that element is among its competing phases.", "r²SCAN can give a metal moments that are too large, or that the real one lacks, and can choose the wrong order."], "caution": "Some of these results are doubtful; see the notes after them.", "values": {"sites": {"Gd": {"Vzz_1e21_V_per_m2": -8.32, "asymmetry": 0.8, "isotope": "155Gd", "quadrupole_coupling_size_MHz": 255, "highest_NQR_line_MHz": 141}, "Co": {"Vzz_1e21_V_per_m2": -4.92, "asymmetry": 0.79, "Vzz_axis": "at 67° to its shortest bond (to Ge)", "isotope": "59Co", "quadrupole_coupling_size_MHz": 50.0, "highest_NQR_line_MHz": 9.99}, "Ge": {"Vzz_1e21_V_per_m2": -3.76, "asymmetry": 0.51, "isotope": "73Ge", "quadrupole_coupling_size_MHz": 17.8, "highest_NQR_line_MHz": 2.91}}}, "structure": {"cell": {"a": 7.084, "b": 4.301, "c": 7.192}, "sites": [["Gd", "4c", 0.018, 0.25, 0.1995], ["Co", "4c", 0.3455, 0.25, 0.9373], ["Ge", "4c", 0.2019, 0.25, 0.6016]], "relaxed_in": "r²SCAN", "starting_structure": "a calculated one from the Open Quantum Materials Database"}, "ground_state": {"method": "r²SCAN", "program": "dft", "energy_above_hull_meV_per_atom": 37, "magnetic_order": "antiferromagnetic"}, "notes_on_the_results": {"notes": ["By Löwdin's projections, Co's d orbitals hold 7.80 electrons, and dxy + dx²−y² − (dxz + dyz)/2 − dz² is −0.16, with z along the axis of Vzz. These counts move charge from anions to cations, so they compare only between sites with like neighbours, and to about 0.03 electron. A positive imbalance makes Vzz more positive, but uneven p orbitals, which aren't counted, often outweigh it.", "At Gd and Ge, a coarser mesh of k-points may change the gradient by up to a quarter, or by 0.04 × 10²¹ V/m² where it is small.", "The remaining notes are on the crystal's structure and ground state.", "Another structure of this formula, one built by analogy with a form of CeCoGe, in space group P4/nmm, lies 20 meV per atom below the crystal.", "In its magnetic order, a distortion strains the crystal by up to 0.4% and shifts atoms by up to 0.01 Å, which is averaged out in the structure that is given."]}, "run_times": {"this_property": ["r²SCAN single point with electric field gradients, 2 runs (24 atoms, spin-polarised): 2.0 min (216 k-points) and 6.1 min (504 k-points) on 16 vCPUs (AMD EPYC).", "r²SCAN single point (24 atoms, 192 k-points, spin-polarised): 3.1 min on 16 vCPUs (AMD EPYC).", "Together these used 3.0 vCPU-hours."]}}